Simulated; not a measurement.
{"formula": "C14H20N2S2", "space_group": "P-1", "property": "spin–orbit splittings at the band edges", "method": {"name": "r²SCAN with spin–orbit coupling", "program": "dft", "known_error": "In our tests on 11 semiconductors with no atom heavier than tellurium, r²SCAN's split-off energies were typically 5% under the measured ones (in Carrier and Wei, arXiv:cond-mat/0403409), while its gaps are usually too narrow, and its spin splittings have had only one test against measurement (Sakano et al., arXiv:1205.3005)."}, "notes": ["The bands, and so the gap, were made self-consistent with spin–orbit coupling, with no atom moved.", "The crystal has an inversion, which with time reversal keeps every level twofold, so no band's spins are split.", "Coordinates of k are in the reciprocal axes of the conventional cell.", "The remaining notes are on the crystal's structure and ground state.", "In a crystal of molecules, the gap in r²SCAN+rVV10 was typically 35 to 45% narrower than by G₀W₀ in our tests."], "values": {"r²SCAN_gap_without_the_coupling_eV": 3.22, "r²SCAN_gap_with_the_coupling_eV": 3.22, "valence_top_at": "zone-boundary point k = (0.5, 0, 0)", "conduction_bottom_at": "zone-boundary point k = (0, 0.5, 0.5)", "valence_spin_splitting_meV": 0, "valence_spin_splitting_coefficient_α_eV_Å": 0, "conduction_spin_splitting_meV": 0, "conduction_spin_splitting_coefficient_α_eV_Å": 0}, "structure": {"cell": {"a": 7.429, "b": 9.751, "c": 10.828, "alpha": 67.61, "beta": 71.03, "gamma": 75.79}, "sites": [["C", "2i", -0.0008, 0.1414, 0.3154], ["C", "2i", 0.0649, 0.2718, 0.4525], ["C", "2i", 0.1744, 0.3283, 0.9098], ["C", "2i", 0.1883, 0.4767, 0.8279], ["C", "2i", 0.2192, 0.2169, 0.8496], ["C", "2i", 0.2483, 0.5156, 0.684], ["C", "2i", 0.252, 0.6777, 0.5955], ["C", "2i", 0.2757, 0.5347, 0.2377], ["C", "2i", 0.2814, 0.2546, 0.7066], ["C", "2i", 0.2954, 0.4034, 0.6243], ["C", "2i", 0.3187, 0.8004, 0.077], ["C", "2i", 0.3137, 0.3724, 0.2427], ["C", "2i", 0.3413, 0.6371, 0.0892], ["C", "2i", 0.3416, 0.1118, 0.3881], ["H", "2i", 0.0083, 0.3851, 0.4556], ["H", "2i", 0.0451, 0.1938, 0.5587], ["H", "2i", 0.1227, 0.5692, 0.2788], ["H", "2i", 0.1273, 0.2977, 1.0215], ["H", "2i", 0.1522, 0.5638, 0.8748], ["H", "2i", 0.168, 0.8456, 0.1106], ["H", "2i", 0.204, 0.102, 0.9145], ["H", "2i", 0.2382, 0.3613, 0.1753], ["H", "2i", 0.2603, 0.6259, 0.0258], ["H", "2i", 0.3062, 0.6886, 0.4859], ["H", "2i", 0.3153, 0.169, 0.6584], ["H", "2i", 0.3154, 0.038, 0.4954], ["H", "2i", 0.342, 0.7309, 0.6208], ["H", "2i", 0.3406, 0.432, 0.5127], ["H", "2i", 0.3549, 0.5483, 0.3009], ["H", "2i", 0.3763, 0.8686, 0.9701], ["H", "2i", 0.3975, 0.8139, 0.1401], ["H", "2i", 0.4673, 0.3425, 0.1997], ["H", "2i", 0.4925, 0.5986, 0.0475], ["H", "2i", 0.4951, 0.1022, 0.3367], ["N", "2i", 0.0576, 0.762, 0.6146], ["N", "2i", 0.2646, 0.263, 0.3823], ["S", "2i", 0.1338, 0.8934, 0.7665], ["S", "2i", 0.2307, 0.0422, 0.2952]], "relaxed_in": "r²SCAN+rVV10", "starting_structure": "a measured one from the Crystallography Open Database"}, "ground_state": {"method": "r²SCAN+rVV10", "program": "dft", "energy_above_hull_meV_per_atom": 142, "magnetic_order": "none"}, "notes_on_the_results": {"notes": ["Without the coupling, neither edge is a threefold level that lies clear of the other bands, so no split-off energy is given.", "The remaining notes are on the crystal's structure and ground state.", "Its volume ends 7% smaller than in the measured structure from which it began. The calculation leaves out thermal and zero-point expansion."]}, "run_times": {"this_property": ["r²SCAN single point, 2 runs (76 atoms): 13 s (18 k-points) and 30 s (72 k-points) on 16 vCPUs (Intel Xeon).", "r²SCAN single point with band energies, 3 runs (76 atoms, 18 k-points): from 16 s (bands at 38 k-points) to 37 s (bands at 77 k-points) on 16 vCPUs, summing to 80 s.", "r²SCAN+SOC single point with band energies (76 atoms, 18 k-points, with a search for the band edges over many further k-points): 74 s on 16 vCPUs (Intel Xeon).", "Together these used 53 vCPU-minutes."]}}